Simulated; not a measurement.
{"material": "monolayer SnO on TiTe₂", "family": "contacts to monolayer semiconductors", "design": {"channel": "SnO", "contact": "TiTe2", "face": null}, "system": "monolayer SnO on TiTe₂", "channel": "SnO", "contact": "TiTe₂", "contact_structure": "1T", "contact_face": "(0001)", "method": "One unstrained sheet on a slab of the contact, relaxed in r²SCAN+rVV10 by our DFT code, with 0.1 eV of Gaussian smearing, from a structure that the learned potential PET-MAD had chosen and relaxed. The free sheet's HSE06 band edges, with spin–orbit shifts from r²SCAN in VASP, are placed by the electrostatic potential at the sheet's innermost atoms. The values are the cells' weighted mean.", "check_against_measurements": {"summary": "Against published spectra of 18 monolayers on clean conductors (such as those of Bruix et al.), hole barriers were 0.20 eV off (root mean square, and 0.64 at worst), and the change from one channel to another 0.13 eV off, while three monolayer transistors' electron barriers (Xing et al. and Liu et al.) were 0.16 to 0.63 eV under the calculated ones. The change from one contact to another is much less sure: in those spectra it was 0.23 eV off, no better than predicting no change (0.20), and in devices, mostly of thicker flakes that were calculated as one sheet, it was 0.34 eV off against 0.42, a gain that rests on one laboratory's series, with only 5 of 14 large calculated changes measured at half their size or more. One more measured contact gave no result, as its relaxation didn't settle. A later comparison, with one spectrum each of MoSSe, WSSe, PtTe₂, phosphorene, arsenene and PbI₂ (such as that of Sakano et al.), was worse: their hole barriers were 0.38 eV off (0.73 for phosphorene), and a change of channel 0.41 eV, against 0.73 for predicting none. Beyond those, only the dichalcogenides of Mo and W, PtSe₂, InSe and GaSe were compared. The other properties, the metallic compounds and most of the other contacts weren't.", "properties": {"electron barrier": {"bar": "missed, with an error of 0.23 eV in a change of contact in spectra, against 0.20 for predicting no change, though it met the bar in devices and, over all the spectra, for a change of channel", "least_change_taken_as_resolved": "0.45 eV"}, "hole barrier": {"bar": "missed, with an error of 0.23 eV in a change of contact in spectra, against 0.20 for predicting no change, though it met the bar in devices and, over all the spectra, for a change of channel", "least_change_taken_as_resolved": "0.45 eV"}}, "failed": {"a barrier's change between two contacts, against spectra": "an error in a change of 0.23 eV, against a bar of 0.40 and 0.20 for predicting no change, though it beat that against devices"}}, "limits": "This is an ideal, clean and static contact to an undoped sheet, unlike a metal that is evaporated straight onto one. The free sheet's edges are moved rigidly, which leaves out the contact's screening of the gap and the mixing of their states. Barriers read from transistors can be far lower. Only pure Fe, Co and Ni have spin, and no charge density wave is looked for, though a contact's free top layer can relax into one. The sheet can shift one thin slab's work function by up to about 0.3 eV.", "definitions": "The electron barrier is the sheet's conduction edge less the Fermi level, and the hole barrier the Fermi level less its valence edge. The spacing is between the two facing planes of atoms. The work of separation parts the two without letting either relax.", "free_sheet": {"structure": "litharge type", "lattice_A": [3.755, 3.755], "ionisation_energy_eV": 6.131, "electron_affinity_eV": 2.143}, "values": {"electron_barrier_eV": 2.613, "hole_barrier_eV": 1.375, "work_function_of_slab_underside_eV": 5.022, "vacuum_level_change_on_adding_sheet_eV": -0.241, "rigid_work_of_separation_J_per_m2": 0.228, "spacing_between_outer_planes_A": 3.738}, "cells": [{"contact_thickness": "2 layers", "contact_strains": [0.0026, -0.0077], "area_A2": 98.69, "weight": 1, "values": {"electron_barrier_eV": 2.613, "hole_barrier_eV": 1.375, "work_function_of_slab_underside_eV": 5.022, "vacuum_level_change_on_adding_sheet_eV": -0.241, "rigid_work_of_separation_J_per_m2": 0.228, "spacing_between_outer_planes_A": 3.738}, "largest_force_eV_per_A": 0.035, "structure_from_learned_potential": {"cell_A": [[3.755, 0.0, 0.0], [0.0, 26.284, 0.0], [0.0, 0.0, 30.302]], "symbols": ["Sn", "Sn", "O", "O", "Sn", "Sn", "O", "O", "Sn", "Sn", "O", "O", "Sn", "Sn", "O", "O", "Sn", "Sn", "O", "O", "Sn", "Sn", "O", "O", "Sn", "Sn", "O", "O", "Te", "Te", "Te", "Te", "Te", "Te", "Te", "Te", "Ti", "Ti", "Ti", "Ti", "Ti", "Ti", "Ti", "Ti", "Te", "Te", "Te", "Te", "Te", "Te", "Te", "Te", "Te", "Te", "Te", "Te", "Te", "Te", "Te", "Te", "Ti", "Ti", "Ti", "Ti", "Ti", "Ti", "Ti", "Ti", "Te", "Te", "Te", "Te", "Te", "Te", "Te", "Te"], "positions_A": [[3.755, 25.852, 23.277], [5.632, 27.663, 20.85], [3.753, 27.688, 22.034], [5.631, 25.837, 22.124], [3.755, 29.563, 23.187], [5.632, 31.473, 20.861], [3.753, 31.449, 22.05], [5.631, 29.567, 22.001], [3.755, 33.287, 23.284], [5.632, 35.157, 20.926], [3.753, 35.176, 22.116], [5.631, 33.305, 22.134], [3.755, 37.065, 23.25], [5.632, 38.953, 20.899], [3.753, 38.945, 22.084], [5.631, 37.064, 22.07], [3.756, 40.796, 23.302], [5.634, 42.707, 20.983], [3.754, 42.709, 22.176], [5.632, 40.816, 22.137], [3.756, 44.622, 23.297], [5.632, 46.47, 20.9], [3.753, 46.476, 22.083], [5.631, 44.607, 22.13], [3.755, 48.35, 23.258], [5.632, 50.255, 20.931], [3.753, 50.242, 22.124], [5.631, 48.355, 22.081], [1.879, 22.952, 17.173], [0.001, 19.684, 17.129], [1.877, 16.44, 17.064], [0.001, 13.186, 17.127], [1.879, 9.941, 17.179], [0.003, 6.627, 17.296], [1.88, 3.308, 17.295], [0.002, -0.02, 17.293], [3.757, 21.893, 15.445], [1.88, 18.631, 15.38], [3.756, 15.33, 15.373], [1.879, 12.068, 15.414], [3.757, 8.765, 15.521], [1.881, 5.489, 15.586], [3.759, 2.184, 15.593], [1.881, 25.19, 15.545], [1.88, 20.837, 13.7], [0.002, 17.53, 13.667], [1.879, 14.224, 13.666], [0.002, 10.92, 13.737], [1.88, 7.646, 13.818], [0.003, 4.382, 13.87], [1.881, 1.116, 13.852], [0.003, 24.13, 13.794], [1.877, 22.999, 10.439], [0.0, 19.713, 10.439], [1.877, 16.428, 10.439], [0.0, 13.142, 10.439], [1.877, 9.856, 10.439], [0.0, 6.571, 10.439], [1.877, 3.286, 10.439], [0.0, 0.0, 10.439], [3.755, 21.903, 8.723], [1.877, 18.618, 8.723], [3.755, 15.332, 8.723], [1.877, 12.047, 8.723], [3.755, 8.761, 8.723], [1.877, 5.476, 8.723], [3.755, 2.19, 8.723], [1.877, 25.189, 8.723], [1.877, 20.808, 7.0], [0.0, 17.523, 7.0], [1.877, 14.237, 7.0], [0.0, 10.952, 7.0], [1.877, 7.666, 7.0], [0.0, 4.381, 7.0], [1.877, 1.095, 7.0], [0.0, 24.094, 7.0]]}, "structure_after_dft": {"cell_A": [[3.755, 0.0, 0.0], [0.0, 26.284, 0.0], [0.0, 0.0, 30.302]], "symbols": ["Sn", "Sn", "O", "O", "Sn", "Sn", "O", "O", "Sn", "Sn", "O", "O", "Sn", "Sn", "O", "O", "Sn", "Sn", "O", "O", "Sn", "Sn", "O", "O", "Sn", "Sn", "O", "O", "Te", "Te", "Te", "Te", "Te", "Te", "Te", "Te", "Ti", "Ti", "Ti", "Ti", "Ti", "Ti", "Ti", "Ti", "Te", "Te", "Te", "Te", "Te", "Te", "Te", "Te", "Te", "Te", "Te", "Te", "Te", "Te", "Te", "Te", "Ti", "Ti", "Ti", "Ti", "Ti", "Ti", "Ti", "Ti", "Te", "Te", "Te", "Te", "Te", "Te", "Te", "Te"], "positions_A": [[3.753, 25.847, 23.249], [5.63, 27.674, 20.85], [3.753, 27.688, 22.018], [5.63, 25.831, 22.084], [3.753, 29.561, 23.19], [5.63, 31.46, 20.864], [3.753, 31.441, 22.038], [5.63, 29.562, 22.006], [3.753, 33.287, 23.263], [5.63, 35.16, 20.919], [3.753, 35.173, 22.093], [5.631, 33.3, 22.099], [3.753, 37.057, 23.25], [5.63, 38.944, 20.907], [3.753, 38.939, 22.081], [5.63, 37.056, 22.067], [3.754, 40.8, 23.289], [5.631, 42.705, 20.972], [3.753, 42.707, 22.149], [5.631, 40.814, 22.113], [3.754, 44.614, 23.285], [5.63, 46.47, 20.906], [3.753, 46.475, 22.077], [5.631, 44.6, 22.109], [3.753, 48.356, 23.25], [5.63, 50.249, 20.916], [3.753, 50.24, 22.092], [5.63, 48.356, 22.069], [1.878, 22.932, 17.145], [-0.0, 19.676, 17.085], [1.878, 16.437, 17.015], [0.0, 13.206, 17.081], [1.878, 9.957, 17.152], [0.0, 6.643, 17.28], [1.878, 3.312, 17.29], [0.0, -0.038, 17.286], [3.754, 21.895, 15.412], [1.877, 18.628, 15.341], [3.754, 15.353, 15.313], [1.878, 12.082, 15.382], [3.755, 8.79, 15.499], [1.878, 5.5, 15.581], [3.754, 2.185, 15.607], [1.877, 25.183, 15.539], [1.877, 20.836, 13.687], [-0.0, 17.539, 13.635], [1.877, 14.222, 13.64], [0.0, 10.92, 13.723], [1.878, 7.639, 13.825], [0.0, 4.372, 13.888], [1.878, 1.113, 13.877], [0.0, 24.135, 13.794], [1.877, 22.999, 10.451], [0.0, 19.713, 10.451], [1.877, 16.428, 10.451], [0.0, 13.142, 10.451], [1.877, 9.856, 10.451], [0.0, 6.571, 10.451], [1.877, 3.286, 10.451], [0.0, 0.0, 10.451], [3.755, 21.903, 8.755], [1.877, 18.618, 8.755], [3.755, 15.332, 8.755], [1.877, 12.047, 8.755], [3.755, 8.761, 8.755], [1.877, 5.476, 8.755], [3.755, 2.19, 8.755], [1.877, 25.189, 8.755], [1.877, 20.808, 7.041], [0.0, 17.523, 7.041], [1.877, 14.237, 7.041], [0.0, 10.952, 7.041], [1.877, 7.666, 7.041], [0.0, 4.381, 7.041], [1.877, 1.095, 7.041], [0.0, 24.094, 7.041]]}}], "notes_on_the_results": {"notes": ["the contact's top layer has distorted, by up to 0.15 Å, as in a charge density wave that fits this cell or by the sheet's pull, while the slab's bottom was held flat, so the barriers and the step in the vacuum level include any change that this makes in the contact"]}, "run_times": ["starting structure from the learned potential PET-MAD (76 atoms): 41 s on 16 vCPUs (AMD EPYC).", "r²SCAN+rVV10 relaxation in our DFT code (76 atoms): 1,052 s on 16 vCPUs (Intel Xeon).", "r²SCAN+rVV10 single point in our DFT code (76 atoms): 112 s on 60 vCPUs (AMD EPYC).", "r²SCAN+rVV10 single points on the whole and its two parts in our DFT code (76 atoms): 421 s on 16 vCPUs (Intel Xeon)."]}